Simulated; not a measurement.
{"formula": "ZnInSb", "space_group": "Pnma", "property": "plasma frequency and Fermi velocity", "method": {"name": "r²SCAN+rVV10", "program": "The DFT code and BoltzTraP2 26.3.1", "known_error": "In our tests on 28 metals, its plasma frequencies missed the measured ones by 13% in the median and were mostly too high, most of all in the magnets Fe and FeSn, at 1.7 and 2.6 times the measured."}, "notes": ["BoltzTraP2 interpolated the bands from 840 irreducible k-points. The sums over the Fermi surface are at 300 K, without spin–orbit coupling. The plasma frequency is Drude's, unscreened. All electrons are taken to have one mean free path λ, which isn't calculated. Correlations that make electrons heavier are left out."], "caution": "Some of these results are doubtful; see the notes after them.", "values": {"plasma_frequency_eV": 1.36, "rms_fermi_velocity_1e5_m_per_s": 4.64, "resistivity_times_mean_free_path_1e-16_ohm_m2": 135, "lowest_plasma_frequency_eV": 0.98, "highest_plasma_frequency_eV": 1.7, "resistivity_times_mean_free_path_along_best_axis_1e-16_ohm_m2": 97.1, "resistivity_times_mean_free_path_along_worst_axis_1e-16_ohm_m2": 217}, "structure": {"cell": {"a": 8.863, "b": 4.566, "c": 7.258}, "sites": [["Zn", "4c", 0.1599, 0.25, 0.0851], ["In", "4c", 0.4633, 0.25, 0.8468], ["Sb", "4c", 0.3373, 0.25, 0.3826]], "relaxed_in": "r²SCAN+rVV10", "starting_structure": "a calculated one from the Alexandria database"}, "ground_state": {"method": "r²SCAN+rVV10", "program": "dft", "energy_above_hull_meV_per_atom": 134, "magnetic_order": "none"}, "notes_on_the_results": {"notes": ["The plasma frequency is 1.70 eV along c, 1.31 along b and 0.98 along a, with a root mean square of 1.36. On their own k-mesh, these sums have 0.081 states per eV and atom at the Fermi level.", "The resistivity times λ is 97.1 × 10⁻¹⁶ Ω m² along c, 136 along b and 217 along a, with a harmonic mean of 135.", "In this method it has few carriers, whose number rests on a slight overlap of the bands, so these figures are only rough."]}, "run_times": {"this_property": ["r²SCAN+rVV10 single point with band energies, 7 runs (12 atoms, 144 k-points): from 6 s (bands at 60 k-points) to 29 s (bands at 840 k-points) on 16 vCPUs, summing to 2.0 min.", "BoltzTraP2, band interpolation and Boltzmann transport, 4 runs (12 atoms): from 4 s (7 bands, 60 irreducible k-points) to 6 s (8 bands, 840 irreducible k-points) on 4 vCPUs (AMD EPYC), summing to 20 s.", "Together these used 34 vCPU-minutes."]}}